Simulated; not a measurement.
{"property": "core-level binding energies and their shifts (XPS)", "surface": "bare Ge(100), with buckled dimers (p(2×2))", "species": "O (oxygen atom), adsorbed whole. It is bonded to 2 Ge of the surface. Within the slab 1 Ge–Ge bond opened.", "structure_from": "r²SCAN+rVV10 in our DFT code relaxed it, after a search with a learned potential. It's the lowest structure found in which the adsorbate stays whole, and its reactions, which may lead lower, weren't searched for. In that functional it lies at -5.34 eV from the clean slab and the free adsorbate.", "series": ["Core levels after adsorption of single atoms on bare Ge(100), with buckled dimers (p(2×2)), changing the element", "Core levels after adsorption of O on the bare (100) faces of group IV, changing the crystal", "Core levels after adsorption of O on Ge(100), changing how the surface is ended"], "slab": "The slab was cut from the bulk crystal, with 7 atomic layers and an H-capped back. The lowest 2 layers and their H are held. Here its cell has 56 Ge, 16 H and O in all, on 1.28 nm², which makes 0.78 of the added species per nm². The p(2×2) buckling stands in for the real face's closely related c(4×2).", "definition": "A binding energy is the energy that takes one electron out of that atom's core shell, with the other electrons relaxed and the nuclei held, as in the main line of an X-ray photoelectron spectrum (XPS). It counts from the clean face's vacuum level, with the substrate's own lines held where they are on the clean face, as spectra are aligned in practice. A measured spectrum counts from the sample's Fermi level, and so lies several eV lower, so it's the distances between the lines here, the substrate's included, that compare with one. A shift is this line less the other, so that a positive one is a higher binding energy. Its initial-state part is the change in the depth of the shell's Kohn–Sham level without a hole, and its final-state part is the rest, which is negative where the hole is better screened. Satellites, multiplets and vibrations are left out.", "method": "Plane-wave PAW DFT in VASP 6.6.1, in r²SCAN, HSE06 and PBEsol, all on that one structure, with a cutoff of 450 eV, real-space projectors, Gaussian smearing of 0.05 eV, a shifted 2×2 mesh, and the Coulomb kernel cut off across the vacuum. The PAW files are Ge_d, H and O. Each energy is the difference of two self-consistent total energies, with and without the hole (ΔSCF). The hole is spherical and has no spin, and the rest of the core is frozen. The runs have no spin. The electron leaves the slab. Our own classical correction turns the thin slab, with a hole in every cell, into a thick solid with one hole. It treats the hole as a charge in a layered dielectric (after Komsa and Pasquarello, Phys. Rev. Lett. 110, 095505, 2013), whose permittivity is the slab's own answer to a field in r²SCAN. With a hole the bands' fillings are held, with few or no empty bands, so VASP's warnings of too few bands and of their order are expected. The energy is minimised until a step gains under 3 meV, or for at most 16 steps (twice, if those still gain over 30), in PBEsol from the ground state's orbitals, and then in each other functional from the last one's. That aims at the state which grows out of the ground state, though where the hole pulls an empty level down, electrons can drift into it. Ge's 3d shell is in the valence, so a hole in its 3p shell stands in for one in 3d. HSE06 took one point of that mesh, plus r²SCAN's change from there to the whole mesh. Charges are Bader's, from critic2, and count the hole's own. They're only a rough guide to a shift, since a hole makes its atom's basin swell, and the border between two atoms of one element moves easily. So a species' gain of Bader electrons overstates what the hole draws from the slab, most of all where its atom is bonded to the surface. A bond here is a distance within about 0.4 Å of the sum of two covalent radii.", "scale": "The calculation gives only differences, so each functional is made to match one measured line of each element, which no shift depends on: O 1s at 539.9 eV in H2O gas (as given by Ozaki et al., 2016); Ge 3d5/2 at 36.85 eV in GeH4 gas (our estimate from the unresolved doublet's 36.9 eV in Perry and Jolly, 1973, on a later calibration).", "known_errors": "Our lab check was on bare and ended faces of Si, Ge, diamond and SiC, small organic molecules on Si and Ge, and bare III–V faces. r²SCAN missed 31 measured shifts between two lines of one element in one sample by 0.12 eV on average, or 25% of their mean size (HSE06 by 0.12 eV and PBEsol by 0.14 eV), and by 0.6 at most, and had the right sign in 24 of the 25 of 0.2 eV or more. It missed 6 distances between lines of unlike elements by 0.17 eV on average, or 0.06% (HSE06 by 0.16 eV and PBEsol by 0.24 eV), and by 0.3 at most. In a change of those from one species or surface to another it missed by 0.23 eV, or 25% of the changes' mean size. That met our own marks. On the molecules by which we chose the PAW files, r²SCAN's shifts differed on average from those of all-electron PySCF, whose whole core relaxes, by 0.03 eV for O (2%; 8 molecules; 0.05 eV in the final-state part alone) and 0.04 eV for Ge (1%; 5 molecules; 0.10 eV in the final-state part alone). In tests on a few insulators and semiconductors, a line moved by 0.03 eV on average and 0.16 at most with the holes twice as far apart, at the same coverage (21 holes, in PBEsol); by 0.03 eV on average and 0.10 at most with a thicker slab (9 holes, in PBEsol); by 0.01 eV on average and 0.08 at most with a finer k-mesh (15 holes, in PBEsol); by 0.03 eV on average and 0.13 at most with a cutoff of 600 eV and exact projectors (9 holes, in r²SCAN). No shift of a surface species from a free molecule was checked against measurements, and such a one also has the error of the face's vacuum level. The lines are for this coverage, and include the field of the species in the other cells. In three PBEsol tests outside metals, a quarter of the coverage moved a line by 0.14 to 0.37 eV, or 14 to 27% of the species' change to the vacuum level. A line also depends on its structure: bonds 0.02 Å shorter moved one molecule's Hf 4f by 0.22 eV.", "substrate": {"about": "Its own lines are of a hole on one atom near the clean slab's middle, which is only 4 Å under its outermost atoms, moved by their initial-state shifts to the mean of that element's atoms there.", "binding_energy_eV": {"Ge 3d5/2": {"r²SCAN": 33.8, "HSE06": 33.82, "PBEsol": 33.82}}, "standard_deviation_of_those_atoms'_levels_in_r²SCAN_eV": {"Ge": 0.07}, "electronic_permittivity_in_the_slab's_middle_in_r²SCAN": 15.6, "change_of_the_vacuum_level_from_the_clean_face's_in_r²SCAN_eV": 0.06}, "lines": [{"line": "O 1s", "atom": "O1", "which_is": "O, bonded to 2 Ge of the surface", "atoms_like_it_with_itself": 1, "bond_lengths_ang": {"surface Ge": [1.74, 1.85]}, "height_over_the_clean_face's_outermost_heavy_atom_ang": 0.2, "binding_energy_eV": {"r²SCAN": 534.75, "HSE06": 534.66, "PBEsol": 534.87}, "shifts": [{"from": "free H2O's O bonded to 2 H", "eV": {"r²SCAN": -5.15, "HSE06": -5.24, "PBEsol": -5.03}, "initial-state_part_in_r²SCAN_eV": 0.12, "final-state_part_in_r²SCAN_eV": -5.27}], "in_r²SCAN": {"bader_charge_without_and_with_the_hole_e": [-1.24, -0.78], "species'_gain_of_bader_electrons_with_the_hole": 0.54, "correction_for_the_hole's_images_already_included_eV": 2.12}}, {"line": "Ge 3d5/2", "atom": "Ge2", "which_is": "surface Ge bonded to 2 Ge, and to O of the species", "atoms_like_it_with_itself": 1, "bond_lengths_ang": {"Ge": [2.59, 2.59], "species O": [1.85]}, "height_over_the_clean_face's_outermost_heavy_atom_ang": 0.2, "binding_energy_eV": {"r²SCAN": 33.85, "HSE06": 33.89, "PBEsol": 33.92}, "shifts": [{"from": "the substrate's own line", "eV": {"r²SCAN": 0.05, "HSE06": 0.07, "PBEsol": 0.09}, "initial-state_part_in_r²SCAN_eV": -0.26, "final-state_part_in_r²SCAN_eV": 0.31}], "in_r²SCAN": {"bader_charge_without_and_with_the_hole_e": [0.68, 0.64], "correction_for_the_hole's_images_already_included_eV": 2.13}}, {"line": "Ge 3d5/2", "atom": "Ge3", "which_is": "surface Ge bonded to 2 Ge, and to O of the species", "atoms_like_it_with_itself": 1, "bond_lengths_ang": {"Ge": [2.43, 2.44], "species O": [1.74]}, "height_over_the_clean_face's_outermost_heavy_atom_ang": -0.8, "doubt": "Its energy was slow to settle, probably as electrons drifted into a level that the hole pulls down. So every functional's value may include some or all of that transfer, and a measured line may be split, or lie higher. ", "binding_energy_eV": {"r²SCAN": 34.45, "HSE06": 34.63, "PBEsol": 34.42}, "shifts": [{"from": "the substrate's own line", "eV": {"r²SCAN": 0.65, "HSE06": 0.8, "PBEsol": 0.6}, "initial-state_part_in_r²SCAN_eV": 0.68, "final-state_part_in_r²SCAN_eV": -0.03}], "in_r²SCAN": {"bader_charge_without_and_with_the_hole_e": [0.74, 0.56], "correction_for_the_hole's_images_already_included_eV": 2.05}}], "agreement_of_the_functionals": {"shifts_whose_sign_they_agree_on": 2, "shifts_whose_sign_they_disagree_on": 0, "other_shifts_within_0.1_eV_of_zero_in_one_or_more": 1, "their_mean_span": "0.15 eV, or 8% of the shifts' mean size"}, "clean_face's_top_atoms'_binding_energies_in_r²SCAN_eV": ["Ge bonded to 3 Ge, 0.0 Å deep: 33.29", "Ge bonded to 4 Ge, 1.6 Å deep: 33.65", "Ge bonded to 3 Ge, 0.8 Å deep: 33.86"], "structure": {"about": "In Å, with z along the outward normal. The atoms with lines are numbered, and the rest of the species and the slab's nearest atoms follow.", "cell_ang": [[11.313, 0.0, 0.0], [0.0, 11.313, 0.0], [0.0, 0.0, 20.0]], "atoms": ["O1 0.00 0.00 0.00", "Ge2 1.31 -1.31 -0.05", "Ge3 -1.00 1.00 -1.00", "Ge -2.88 -0.27 -1.89", "Ge 0.27 2.88 -1.89", "Ge 0.14 -2.79 -1.82", "Ge 2.79 -0.14 -1.82", "Ge -1.29 -1.47 -3.39", "Ge 1.48 1.30 -3.39"]}, "run_times": ["the ground state of a slab in VASP, in PBEsol and then r²SCAN, with its answer to a field (73 atoms): 911 s on 16 vCPUs (AMD EPYC).", "the ground state of a slab in VASP, in PBEsol and then r²SCAN and then HSE06 (73 atoms): 1,819 s on 16 vCPUs (AMD EPYC).", "a core hole of a slab in VASP, in PBEsol and then r²SCAN, 3 runs (73 atoms): 445 to 605 s each on 16 vCPUs (AMD EPYC, Intel Xeon).", "a core hole of a slab in VASP, in PBEsol and then r²SCAN and then HSE06, 3 runs (73 atoms): 1,088 to 1,975 s each on 16 vCPUs (AMD EPYC)."]}